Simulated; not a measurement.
{"formula": "Cr3GeC2", "space_group": "P6_3/mmc", "property": "electric field gradients and quadrupole couplings", "method": {"name": "r²SCAN", "program": "dft", "known_error": "In our tests on 74 crystals, none a known magnet or with a U, 83 quadrupole couplings lay typically 10% from the measured ones, but small ones can be far off, and in four salts with nearly degenerate d orbitals Fe's Mössbauer splittings were mostly 1.6 to 3 times too large."}, "notes": ["The gradients are for atoms at rest. Vzz is the tensor's principal value of largest size. A coupling is the size of eQVzz/h, for the isotope's tabulated quadrupole moment Q (Stone, IAEA, INDC(NDS)-0833, 2021). A site's number counts its element's sites in the structure's order.", "The gradients are those of the magnetic state, whose order, uneven filling of the orbitals or slight distortion can give a site a gradient or an asymmetry that the structure's symmetry forbids. Where it makes a site's atoms differ, the largest is given. An NQR line leaves out the hyperfine field of that order, which would split it.", "The remaining notes are on the crystal's structure and ground state.", "r²SCAN puts the magnetic metals Cr, Fe and Co too low in energy beside many of their compounds, so one that has been made can seem unstable, most of all where that element is among its competing phases.", "r²SCAN can give a metal moments that are too large, or that the real one lacks, and can choose the wrong order."], "caution": "Some of these results are doubtful; see the notes after them.", "values": {"sites": {"Cr1": {"Vzz_1e21_V_per_m2": 2.11, "asymmetry": 0.0, "Vzz_axis": "along c", "isotope": "53Cr", "quadrupole_coupling_size_MHz": 7.66, "highest_NQR_line_MHz": 3.83}, "Cr2": {"Vzz_1e21_V_per_m2": 1.33, "asymmetry": 0.0, "Vzz_axis": "along c", "isotope": "53Cr", "quadrupole_coupling_size_MHz": 4.84, "highest_NQR_line_MHz": 2.42}, "Ge": {"Vzz_1e21_V_per_m2": -20.6, "asymmetry": 0.0, "isotope": "73Ge", "quadrupole_coupling_size_MHz": 97.7, "highest_NQR_line_MHz": 16.3}, "C": {"Vzz_1e21_V_per_m2": 0.45, "asymmetry": 0.0}}}, "structure": {"cell": {"a": 3.006, "c": 16.739}, "sites": [["Cr", "2a", 0, 0, 0], ["Cr", "4f", "1/3", "2/3", 0.1295], ["Ge", "2b", 0, 0, 0.25], ["C", "4f", "1/3", "2/3", 0.5721]], "relaxed_in": "r²SCAN", "starting_structure": "a calculated one from the Open Quantum Materials Database"}, "ground_state": {"method": "r²SCAN", "program": "dft", "energy_above_hull_meV_per_atom": 15, "magnetic_order": "ferrimagnetic"}, "notes_on_the_results": {"notes": ["By Löwdin's projections, Cr1's d orbitals hold 4.88 electrons, and dxy + dx²−y² − (dxz + dyz)/2 − dz² is +0.15, with z along the axis of Vzz; Cr2's d orbitals hold 5.01 electrons, and dxy + dx²−y² − (dxz + dyz)/2 − dz² is +0.02, with z along the axis of Vzz. These counts move charge from anions to cations, so they compare only between sites with like neighbours, and to about 0.03 electron. A positive imbalance makes Vzz more positive, but uneven p orbitals, which aren't counted, often outweigh it.", "At Ge and C, a coarser mesh of k-points may change the gradient by up to a quarter, or by 0.04 × 10²¹ V/m² where it is small."]}, "run_times": {"this_property": ["r²SCAN single point with electric field gradients, 2 runs (12 atoms, spin-polarised): 18 s (768 k-points) and 41 s (1,764 k-points) on 16 vCPUs.", "r²SCAN single point (12 atoms, 768 k-points, spin-polarised): 22 s on 16 vCPUs (Intel Xeon).", "Together these used 22 vCPU-minutes."]}}